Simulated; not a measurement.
{"formula": "Li2NpPuN4", "space_group": "I-4m2", "property": "band gap", "method": {"name": "HSE06, without phonons or spin–orbit coupling", "program": "dft", "known_error": "We have no test on such magnets, and in our tests on four magnetic dioxides of actinides HSE06 missed the measured gap by 0.3 eV on average."}, "notes": ["The least direct gap is taken within one spin.", "HSE06's band edges were sought on its k-mesh, at points where the ground state's bands lie at or near their edges, and where its own levels pointed to a narrower gap. So a place that symmetry doesn't fix is usually taken from those bands, and is only rough.", "HSE06 with spin–orbit coupling isn't set up here for magnets.", "Coordinates of k are in the reciprocal axes of the conventional cell.", "The remaining notes are on the crystal's structure and ground state.", "A partly filled 5f shell has several states in r²SCAN, and a calculation can end in one that is up to 0.1 eV per atom above the lowest, with another gap and another ranking of the magnetic orders.", "The ground state's moments on neptunium and plutonium are the spins alone, without the orbital moments that spin–orbit coupling brings. The real moments on neptunium and plutonium, and their order, may be quite different, or they may vanish.", "r²SCAN puts the filled 5f levels of neptunium and plutonium too high and the empty ones too low, so the real gap may be much wider than r²SCAN's.", "The ground state's two gaps alone don't show whether spin–orbit coupling has inverted the bands.", "r²SCAN can choose the wrong magnetic order, or give one to a crystal that really has none."], "caution": "The crystal's structure or ground state is in some doubt; see the notes after the results.", "values": {"band_gap_eV": 1.17, "gap_type": "indirect", "valence_top_at": "near k = (0.5, 0.5, 0.49)", "conduction_bottom_at": "near k = (0.12, 0, 0.04)", "least_direct_gap_eV": 1.34, "least_direct_gap_at": "near k = (0.5, 0.5, 0.49)", "band_gap_with_spin_orbit_eV": null}, "structure": {"cell": {"a": 4.355, "c": 10.967}, "sites": [["Li", "2a", 0, 0, 0], ["Li", "2c", 0, 0.5, 0.25], ["Np", "2b", 0, 0, 0.5], ["Pu", "2d", 0, 0.5, 0.75], ["N", "4e", 0, 0, 0.3035], ["N", "4f", 0, 0.5, 0.5303]], "relaxed_in": "r²SCAN", "starting_structure": "a calculated one from the Alexandria database"}, "ground_state": {"method": "r²SCAN", "program": "dft", "energy_above_hull_meV_per_atom": 0, "band_gap_eV": 0.21, "band_gap_with_spin_orbit_eV": 0.1, "magnetic_order": "ferromagnetic", "kind_of_order_is_decided_in_this_method": false}, "notes_on_the_results": {"notes": ["Both edges belong to the majority spin.", "Spin–orbit coupling, which is left out, splits the 5f bands of neptunium and plutonium, and may change this gap markedly.", "The remaining notes are on the crystal's structure and ground state.", "The magnetic order is undecided, since an order that lay near or below parallel spins in rougher runs has no final run on this structure.", "The gap depends on the magnetic order: on the k-points of the final runs in r²SCAN, an order with opposed spins at +12.9 meV per Np or Pu atom has a gap about 0.6 eV wider than the given order's.", "A distortion to a lower symmetry strains the crystal by up to 0.2% and shifts atoms by up to 0.01 Å, which is averaged out in the structure that is given."]}, "run_times": {"this_property": ["HSE06 single point with band energies, 2 runs (8 atoms, 64 k-points, bands at 5 k-points, spin-polarised): 2.9 to 3.9 min each on 16 vCPUs (AMD EPYC).", "PBEsol+U single point, 2 runs (8 atoms, 36 k-points, spin-polarised): 9 to 40 s each on 4 vCPUs (AMD EPYC).", "PBEsol+U search for the lowest filling of the orbitals (8 atoms, 36 k-points, spin-polarised, light settings): 39 s on 4 vCPUs (AMD EPYC).", "Together these used 1.9 vCPU-hours."]}}